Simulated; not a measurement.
{"fragment": "SiH3Cl", "formula": "SiH3Cl", "covered_by": "Ir*, 30 in the cell, or 19.1 a nm²", "face": "IrSi(011)", "about": "Part of a network of reactions for the thermal atomic layer deposition of IrSi on itself. The slab was cut from the crystal at rev-vdW-DF2's lattice (a = 5.556, b = 3.295, c = 6.265 Å), and is 7.4 Å thick, with its lowest 50% of atoms held and Si outermost. In rev-vdW-DF2 it had the lowest surface energy, by only 1 to 3%, of 38 endings of 9 low-index faces that aren't polar, each in its smallest cell, at chemical potentials midway between those of the film's equilibria with its two neighbouring solids. In rev-vdW-DF2's tests of this slab with Cl, CO and an adatom, a finer k-mesh than the energies' moved an energy of adsorption by up to 0.03 eV (1.6%), and more held layers by 0.07 eV (4.1%), where the percentages are of those energies' mean size.", "method": "Plane-wave PAW DFT in our DFT code. rev-vdW-DF2 made the structures and vibrations, from starts that learned potentials proposed, and r²SCAN+rVV10, optB88-vdW and RPBE are single points on those structures. optB88-vdW is close kin to rev-vdW-DF2, so their agreement shows little. RPBE has no dispersion, so it binds large fragments too weakly, to the slab and to each other. A star marks what is adsorbed. Energies are electronic, with no zero-point energy unless they say so. PET-MAD ran with D3 dispersion. The slab is Ir48Si48, with its lowest 48 atoms held, in a cell of 1.57 nm² by 27.5 Å, with a dipole correction. Its k-mesh is 2×2 shifted for structures and 2×2 shifted for energies, which are extrapolated from a Gaussian smearing of 0.2 eV. Each energy had a search for lower electronic states. rev-vdW-DF2's also tested for a magnet, and the other methods have spin only where it found one. In a bond or a structure the slab's atoms are marked (s) and the layer's (l), and z is from the slab's highest atom under the layer alone. Atoms count as bonded within 1.22 times the sum of their covalent radii plus 0.1 Å, and hollows of different stacking aren't told apart. Wavenumbers are with the slab held still, so by the reduced mass the stretch of a bond to one of its atoms is too low, by up to about half where that atom is much the lighter. The layer is held still too, so the stretch of a heavy atom's bond to one of its light atoms can be several times too low. The layer serves as the surface. Its atoms stay near their places in the lowest arrangement found in which all touch the slab, and none of the slab's moves by over about 1.8 Å. Each energy is taken against that layer alone. Whatever the equation names is added to the whole layer. Whether such a layer would form, or last at a process's temperature, isn't tested here.", "the_layer_alone_in_rev-vdW-DF2": {"copies_by_their_bonds": {"Ir to 1 Si": 10, "Ir to 1 Ir and 2 Si": 6, "no bond to the slab": 4, "Ir to 1 Ir": 2, "Ir to 1 Ir and 1 Si": 2, "Ir to 2 Ir and 1 Si": 2, "Ir to 4 Ir and 2 Si": 2, "Ir to 4 Ir and 3 Si": 2}, "contacts_of_bonding_length_between_copies": {"Ir–Ir": 92}}, "known_errors": ["Against 9 binding energies of H, O and small molecules on Ru, Rh and Ir, derived from measurements, the mean absolute error was 0.33 eV (29% of the mean size) in rev-vdW-DF2, 0.49 (43%) in r²SCAN+rVV10, 0.33 (29%) in optB88-vdW and 0.29 (25%) in RPBE. In rev-vdW-DF2, all of them were too strong. RPBE's error is mostly that of NH₃ and two alkanes, which it binds too weakly or not at all. In rev-vdW-DF2, 7 differences between them of over 0.2 eV (0.61 on average) were 25% off, and 100% had the right sign. So rev-vdW-DF2 missed our pass mark (0.2 eV and 25%, with differences under 50% off and 85% right in sign). Trends between faces are barely tested. No measured case had a halogen, a precursor or a large ligand, or was on Mo or a compound.", "That check is of clean faces. Among spectators only two values were checked, water's binding among O on Ru and CO's barrier to burning among O on Rh (with 0.44 of a layer, against the measured 0.5), and the mean absolute error was 0.18 eV (20% of the mean size) in rev-vdW-DF2, 0.33 (37%) in r²SCAN+rVV10, 0.18 (21%) in optB88-vdW and 0.27 (30%) in RPBE. These are too few for a pass.", "A lower arrangement may exist. A fragment that is no step's reactant has seldom had such a start.", "Of 161 random states and tops on covered faces, a search twice as long from another seed found one lower by over 0.1 eV for 29 (18%), by 1.12 eV at most, and only a higher one for 25. It found one for 1 of the 2 that had none.", "In 14 random cases with no spin in the narrower cells, VASP's r²SCAN+rVV10 gave the saddles' heights over their two ends within 0.008 eV of this program's on average (1.0% of their mean size), and 0.04 eV at worst."], "search": "The learned potential PET-MAD relaxed 40 starts, and then 16 changes to the lowest. The starts brought the free molecule down onto the layer, so a lower form may lie behind a barrier. Another learned potential relaxed the lowest again, with more starts. DFT relaxed 5 of the proposed structures.", "reaction": "SiH3Cl(g) → SiH3Cl*", "its_energy_eV": {"covered": {"rev-vdW-DF2": -0.65, "r²SCAN+rVV10": -0.76, "optB88-vdW": -0.66, "RPBE": 0.03, "range": "0.79 eV, 150% of their mean size (0.11 eV without RPBE)", "signs": "too near zero to tell"}}, "in_rev-vdW-DF2": {"bonded": "Cl to 1 Ir", "bonds_to_the_slab_Å": {"Cl5–Ir(l)": [2.5]}, "own_bonds_Å": {"Si1–H2": 1.48, "Si1–H3": 1.49, "Si1–H4": 1.48, "Si1–Cl5": 2.13}, "bader_charge_e": 0.1, "bader_charges_e": {"Si1": 2.65, "H2": -0.63, "H3": -0.64, "H4": -0.63, "Cl5": -0.65}, "work_function_eV": {"the_layer_alone": 5.57, "with_it": 5.0}, "wavenumbers_cm-1": "36 46 52 89 154 161 447 599 604 858 877 898 2161 2196 2200", "structure_Å": "Si1 0.00 0.00 5.43; H2 -1.24 0.35 4.70; H3 -0.16 0.03 6.91; H4 0.64 -1.25 4.94; Cl5 1.38 1.58 5.07; Ir(l) 1.62 1.94 2.60"}, "notes": ["So that value says nothing of the layer's effect, and isn't given."], "doubts": ["Some of these results are doubtful; see the notes after them."], "notes_on_the_results": {"doubts": ["On PET-MAD 36 of 40 starts of SiH3Cl* broke up, so it may split as it lands. Its state is only the lowest that stayed whole."]}, "run_times": ["a search for a fragment's layers with the learned potential PET-MAD (132 atoms): 4,849 s on 16 vCPUs (AMD EPYC).", "anneals by molecular dynamics, and relaxations with a learned potential, and not DFT (126 atoms): 136 s on one shared H100.", "relaxations with a learned potential, and not DFT, 2 runs (126 to 131 atoms): 2 to 13 s each on one shared H100.", "rev-vdW-DF2 relaxation of a slab in our DFT code, 10 runs (126 to 131 atoms): 234 to 1,621 s each on 16 vCPUs (AMD EPYC, Intel Xeon).", "rev-vdW-DF2 single point on a slab in our DFT code, with a search for lower electronic states, 4 runs (126 to 131 atoms): 56 to 1,202 s each on 16 vCPUs (AMD EPYC, Intel Xeon).", "a search for a fragment's poses with the learned potential PET-MAD (131 atoms): 418 s on 16 vCPUs (AMD EPYC).", "r²SCAN+rVV10 single point on a slab in our DFT code, with a search for lower electronic states, 2 runs (126 to 131 atoms): 236 to 240 s each on 16 vCPUs (AMD EPYC).", "optB88-vdW single point on a slab in our DFT code, with a search for lower electronic states, 2 runs (126 to 131 atoms): 52 to 112 s each on 16 vCPUs (AMD EPYC).", "RPBE single point on a slab in our DFT code, with a search for lower electronic states, 2 runs (126 to 131 atoms): 64 to 150 s each on 16 vCPUs (AMD EPYC, Intel Xeon).", "rev-vdW-DF2 force constants of an adsorbate by finite differences in our DFT code (131 atoms): 1,975 s on 16 vCPUs (Intel Xeon)."]}